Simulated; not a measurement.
{"formula": "Ba3Sr", "space_group": "P-6m2", "property": "relaxed structure and formation energy", "method": {"name": "r²SCAN", "program": "dft", "known_error": "On alloys and other crystals with few anions or none in our tests, it missed measured formation enthalpies by 0.05 eV per atom and volumes by 1.5% on average. Its competing phases and elements may have used any of our builds. Put on one zero, their energies agreed within 0.13 meV per atom in nine of ten, but about one magnetic run in fifty ended in another state."}, "notes": ["A learned potential took the relaxation's first steps, and DFT finished it. No distortion of lower symmetry was looked for, except any that an order of spins or orbitals brings, so the crystal may be unstable against one.", "The hull is built from a list of measured and predicted phases of these elements, in the same method. Most of those were relaxed by a learned potential and then loosely by DFT, which in a few left the potential's cell as it was.", "The states at the Fermi level are averaged over about 0.1 eV.", "A label such as Ba1 counts that element's sites, in the structure's order.", "The formation energy is relative to bcc Ba and fcc Sr (ferromagnetic in r²SCAN, unlike the real metal; the moments lower that metal by about 8 meV per Sr atom)."], "caution": "Some of these results are doubtful; see the notes after them.", "values": {"formation_energy_eV_per_atom": -0.049, "energy_above_hull_meV_per_atom": 0, "cohesive_energy_eV_per_atom": 2.03, "band_gap_eV": 0.0, "states_at_fermi_level_per_eV_per_atom": 0.51, "unenhanced_sommerfeld_coefficient_mJ_per_K2_per_mol_of_atoms": 1.21, "density_g_per_cm3": 3.22, "volume_Å3_per_atom": 64.39, "magnetic_order": "none", "kind_of_order_is_decided_in_this_method": false, "dimensions_of_bonding": 3, "is_polar": false, "nearest_neighbours_Å": {"Ba–Sr": 4.44, "Ba–Ba": 4.5}, "neighbours": {"Ba1": "12 Ba (6 at 4.50 and 6 at 4.53 Å) [anticuboctahedron]", "Ba2": "3 Sr at 4.44 Å and 9 Ba (3 at 4.50 and 6 at 4.53 Å) [anticuboctahedron]", "Sr": "6 Ba at 4.44 Å and 6 Sr at 4.53 Å [anticuboctahedron]"}, "lowest_mixture_of_other_formulas": [{"formula": "Ba13Sr2", "space_group": "P-1", "share_of_atoms": 0.856, "formation_energy_eV_per_atom": -0.022, "structure_is_from": "Alexandria"}, {"formula": "BaSr17", "space_group": "C2/m", "share_of_atoms": 0.144, "formation_energy_eV_per_atom": -0.006, "structure_is_by_analogy": true}], "energy_above_that_mixture_meV_per_atom": -29}, "structure": {"cell": {"a": 4.533, "c": 14.473}, "sites": [["Ba", "1a", 0, 0, 0], ["Ba", "2h", "1/3", "2/3", 0.2525], ["Sr", "1b", 0, 0, 0.5]], "relaxed_in": "r²SCAN", "before_relaxation": {"source": "a calculated one from the Alexandria database", "space_group": "P-6m2", "cell": {"a": 4.406, "c": 14.544}, "sites": [["Ba", "1a", 0, 0, 0], ["Ba", "2h", "1/3", "2/3", 0.2534], ["Sr", "1b", 0, 0, 0.5]]}}, "notes_on_the_results": {"notes": ["Another structure of this formula, one from Alexandria in space group P2/m, lies 53 meV per atom above the crystal.", "No moments are counted, by the atomic spheres and the net moment, but the run that gives its energy is spin-polarised, which the real crystal may not be. Its spin density's absolute value adds up to 0.70 μB per atom. Other results here may be for a state without spin. A rougher run with a net moment of 1 μB held in the primitive cell lay 51 meV per atom lower, so a state with moments probably lies lower. In the run that had moments, the largest on an atom was 0.21 μB."]}, "run_times": {"relaxation_and_ground_state": ["The learned potential PET-MAD, first guess at the structure, which DFT may not use (4 atoms): 9 s on 4 vCPUs (AMD EPYC).", "r²SCAN single point, 11 runs: from 11 s (4 atoms, 192 k-points, light settings) to 2.0 min (8 atoms, 96 k-points, spin-polarised, light settings) on 4 vCPUs (Intel Xeon), summing to 11 min.", "r²SCAN single point, 2 runs (8 atoms, 128 k-points, spin-polarised, light settings): 45 to 46 s each on 16 vCPUs (Intel Xeon).", "r²SCAN relaxation, 2 runs (4 atoms): 31 s (192 k-points, 6 steps) and 71 s (243 k-points, spin-polarised, 5 steps) on 4 vCPUs (Intel Xeon).", "r²SCAN relaxation, 4 runs: from 15 s (4 atoms, 1,125 k-points, 4 steps) to 2.2 min (8 atoms, 72 k-points, spin-polarised, 8 steps) on 16 vCPUs (Intel Xeon), summing to 6.2 min.", "r²SCAN relaxation, 2 runs (8 atoms, spin-polarised): 8.8 min (72 k-points, 10 steps) and 9.8 min (180 k-points, 6 steps) on 16 vCPUs (Intel Xeon).", "r²SCAN single point (8 atoms, 180 k-points, spin-polarised): 4.3 min on 16 vCPUs (Intel Xeon).", "r²SCAN single point with band energies, 2 runs (4 atoms, bands at 101 k-points): 20 s (243 k-points) and 28 s (1,125 k-points) on 4 vCPUs (Intel Xeon).", "r²SCAN single point with band energies (4 atoms, 1,125 k-points, bands at 101 k-points, spin-polarised): 19 s on 16 vCPUs (AMD EPYC).", "Together these used 9.1 vCPU-hours."]}}